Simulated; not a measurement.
{"formula": "Lu3IrO7", "space_group": "P2_1/m", "property": "band gap and magnetic moments under pressure", "method": {"name": "r²SCAN, from cells of slightly less and more volume with the shape and atoms relaxed, at 0 K", "program": "dft", "known_error": "In our tests of r²SCAN on nine mostly stiff crystals without moments, the gap's dE/d ln V was on average 1.0 eV from the measured one and its dE/dP 7 meV per GPa, though a soft crystal's error per GPa can be many times that, and those tests say nothing of a magnet's slopes."}, "notes": ["The slopes leave out spin–orbit coupling, which can change them.", "The remaining notes are on the crystal's structure and ground state.", "The magnetic orders were compared without spin–orbit coupling, which is strong on Ir, and can change which is lowest.", "r²SCAN can choose the wrong magnetic order, or give one to a crystal that really has none."], "caution": "The crystal's structure or ground state is in some doubt; see the notes after the results.", "structure": {"cell": {"a": 6.183, "b": 7.213, "c": 6.373, "beta": 109.15}, "sites": [["Lu", "2a", 0, 0, 0], ["Lu", "2e", 0.0655, 0.25, 0.5127], ["Lu", "2e", 0.5134, 0.25, 0.0568], ["Ir", "2d", 0.5, 0, 0.5], ["O", "2e", 0.146, 0.25, 0.872], ["O", "2e", 0.4047, 0.25, 0.3895], ["O", "2e", 0.8931, 0.25, 0.16], ["O", "4f", 0.1861, 0.539, 0.4603], ["O", "4f", 0.4164, 0.5346, 0.1698]], "relaxed_in": "r²SCAN", "starting_structure": "a guess, made by putting other elements into another crystal's structure, and relaxing or resizing it with learned potentials"}, "values": {"gap_slope_with_pressure_meV_per_GPa": -8.7, "gap_slope_with_log_volume_eV": 1.44, "least_direct_gap_slope_with_log_volume_eV": 1.35, "log_moment_slope_with_log_volume": 0.22, "hydrostatic_bulk_modulus_GPa": 165}, "ground_state": {"method": "r²SCAN", "program": "dft", "energy_above_hull_meV_per_atom": 33, "band_gap_eV": 0.53, "band_gap_with_spin_orbit_eV": 0.55, "magnetic_order": "antiferromagnetic"}, "notes_on_the_results": {"notes": ["With 2% less and more volume (steps of 0.02 in ln V), and the shape and atoms relaxed, in the same magnetic order, the pressure changes by +3.41 and −3.17 GPa, which is a bulk modulus of 165 GPa. Each 1% of volume changes a by 0.27%, b by 0.29% and c by 0.34%, and the angles too.", "The r²SCAN gap changes by −29 meV when squeezed and by +29 meV when stretched, so dE/d ln V is 1.44 eV and dE/dP is −8.7 meV per GPa.", "The least direct gap changes by −27 meV when squeezed and by +27 meV when stretched, so its dE/d ln V is 1.35 eV and its dE/dP is −8.2 meV per GPa.", "The integral of the spin density's size, which is 0.17 μB per atom, changes by −0.46% when squeezed and by +0.40% when stretched, so d ln m/d ln V is 0.22.", "The remaining notes are on the crystal's structure and ground state.", "The crystal's relaxation began in space group Cmcm with 22 atoms in the primitive cell, and didn't keep that symmetry.", "The pattern of the opposed spins is in doubt, since the order that was lowest in rougher runs seems to lack a change of structure by which the ground state gained.", "Against the structure on which the magnetic orders were first compared, the lowest one's relaxation strains the crystal by up to 1.9% and shifts atoms by up to 0.16 Å.", "The ground state's band edges weren't searched for again with spin–orbit coupling, so its gap with that may be too wide.", "Without a U, the gap in r²SCAN of a compound with moments on an open d shell can be several times too narrow.", "By the formula's charges, its Ir has four 5d electrons, and in an octahedron spin–orbit coupling usually leaves such an ion with no moment (J = 0). So the real crystal may well have no moments on Ir, and no order of them. In our tests K₂OsBr₆ and Ba₂YIrO₆ kept their moments even with the coupling, though both are really non-magnetic (Warzanowski et al., doi:10.1103/PhysRevB.108.125120, 2023; and Hammerath et al., arXiv:1707.06027, 2017)."]}, "run_times": {"this_property": ["r²SCAN relaxation in a fixed cell, 7 runs (44 atoms, 72 k-points, spin-polarised): from 53 s (1 step) to 3.4 min (6 steps) on 16 vCPUs (AMD EPYC), summing to 14 min.", "r²SCAN single point with band energies, 3 runs (44 atoms, 72 k-points, bands at 37 k-points, spin-polarised): 74 to 86 s each on 16 vCPUs (AMD EPYC), summing to 4.1 min.", "Together these used 4.8 vCPU-hours."]}}